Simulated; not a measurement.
{"formula": "ZnGeTeO6", "space_group": "P312", "property": "second-order optical susceptibility", "method": {"name": "r²SCAN perturbation theory to third order, for the electrons at low frequency with the ions held", "program": "The DFT code, with our own scripts for the figures over directions", "known_error": "In our tests on 17 crystals with gaps over 1.5 eV in r²SCAN, a main entry was typically 15% from the one measured with infrared light and at worst 3 times it, in NaNO₂, and small entries were far rougher."}, "notes": ["The response has local fields but no excitons, and keeps r²SCAN's own gap, which is about 2.7 eV on its k-mesh, though a mesh can miss the band edges.", "d is half of χ⁽²⁾, in Voigt's notation with x along a and z along c. Symmetry, and Kleinman's at low frequency, gives the entries that aren't listed, and all change sign in the inverted crystal.", "A powder's d is Kurtz and Perry's root mean square over orientations, which ignores phase matching. The largest d is a size, without its sign.", "Miller's ratio is the powder's d over the cube of the mean linear susceptibility.", "A direction in square brackets is a lattice vector's.", "r²SCAN can make the gap of an oxide of Zn far too narrow and the electrons' response too large, as in our tests it made ZnO's d₃₃ three times what Zu et al. (arXiv:2304.14532) measured.", "The values leave out spin–orbit coupling.", "The remaining notes are on the crystal's structure and ground state.", "The gap in r²SCAN is typically 20 to 30% too narrow, by our tests."], "values": {"powder_d_pm_per_V": 0.82, "largest_d_with_pump_and_harmonic_polarised_alike_pm_per_V": 1.19, "light_polarised_for_that_d": "along [1 −1 0]", "d_pm_per_V": {"d22": -1.19}, "refractive_indices_for_light_polarised": {"across c": 2.025, "along c": 1.87}, "miller_ratio_pm_per_V": 0.034}, "structure": {"cell": {"a": 4.981, "c": 4.516}, "sites": [["Zn", "1a", 0, 0, 0], ["Ge", "1d", "1/3", "2/3", 0.5], ["Te", "1f", "2/3", "1/3", 0.5], ["O", "6l", 0.0047, 0.3598, 0.7306]], "relaxed_in": "r²SCAN", "starting_structure": "a calculated one, made by putting other elements into a structure from the Materials Project or the Crystallography Open Database and relaxing it with the learned potential PET-OMat"}, "ground_state": {"method": "r²SCAN", "program": "dft", "energy_above_hull_meV_per_atom": 9, "magnetic_order": "none"}, "run_times": {"this_property": ["r²SCAN DFPT Raman tensors and χ⁽²⁾ with their ground state (9 atoms, 5×5×5 k-mesh, further k-points of its own for the field's response): 42 s on 16 vCPUs (AMD EPYC)."]}}